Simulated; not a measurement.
{"formula": "ZrFeP", "space_group": "P4/nmm", "property": "electric field gradients and quadrupole couplings", "method": {"name": "r²SCAN", "program": "dft", "known_error": "In our tests on 74 crystals, none a known magnet or with a U, 83 quadrupole couplings lay typically 10% from the measured ones, but small ones can be far off, and in four salts with nearly degenerate d orbitals Fe's Mössbauer splittings were mostly 1.6 to 3 times too large."}, "notes": ["The gradients are for atoms at rest. Vzz is the tensor's principal value of largest size. A coupling is the size of eQVzz/h, for the isotope's tabulated quadrupole moment Q (Stone, IAEA, INDC(NDS)-0833, 2021).", "The gradients are those of the magnetic state, whose order, uneven filling of the orbitals or slight distortion can give a site a gradient or an asymmetry that the structure's symmetry forbids. Where it makes a site's atoms differ, the largest is given. An NQR line leaves out the hyperfine field of that order, which would split it.", "The remaining notes are on the crystal's structure and ground state.", "r²SCAN puts the magnetic metals Cr, Fe and Co too low in energy beside many of their compounds, so one that has been made can seem unstable, most of all where that element is among its competing phases.", "In square sheets of Fe in tetrahedra, r²SCAN gives moments that are too large, and often a gap. Real crystals with such sheets are mostly metals, with smaller moments or, as in FeSe and LiFeAs, no magnetic order.", "r²SCAN can give a metal moments that are too large, or that the real one lacks, and can choose the wrong order."], "caution": "Some of these results are doubtful; see the notes after them.", "values": {"sites": {"Zr": {"Vzz_1e21_V_per_m2": -2.05, "asymmetry": 0.0, "Vzz_axis": "along c (towards a neighbouring P)", "isotope": "91Zr", "quadrupole_coupling_size_MHz": 8.71, "highest_NQR_line_MHz": 2.61}, "Fe": {"Vzz_1e21_V_per_m2": 0.18, "asymmetry": 0.0}, "P": {"Vzz_1e21_V_per_m2": 1.97, "asymmetry": 0.0}}}, "structure": {"origin_choice": 2, "cell": {"a": 3.622, "c": 6.759}, "sites": [["Zr", "2c", 0.25, 0.25, 0.3532], ["Fe", "2a", 0.75, 0.25, 0], ["P", "2c", 0.25, 0.25, 0.7614]], "relaxed_in": "r²SCAN", "starting_structure": "a calculated one from the Alexandria database"}, "ground_state": {"method": "r²SCAN", "program": "dft", "energy_above_hull_meV_per_atom": 8, "magnetic_order": "antiferromagnetic"}, "notes_on_the_results": {"notes": ["At Fe and P, a coarser mesh of k-points may change the gradient by up to a quarter, or by 0.04 × 10²¹ V/m² where it is small."]}, "run_times": {"this_property": ["r²SCAN single point with electric field gradients, 2 runs (12 atoms, spin-polarised): 21 s (484 k-points) and 36 s (1,014 k-points) on 16 vCPUs (Intel Xeon)."]}}